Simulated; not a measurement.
{"formula": "BaMnO2Br", "space_group": "Cmcm", "property": "relaxed structure and formation energy", "method": {"name": "r²SCAN+U (U = 1.7 eV on Mn)", "program": "dft", "known_error": "On oxides and halides with a U in our tests, it missed measured formation enthalpies by 0.03 eV per atom and volumes by 1% on average. Its competing phases and elements may have used any of our builds. Put on one zero, their energies agreed within 0.13 meV per atom in nine of ten, but about one magnetic run in fifty ended in another state."}, "notes": ["A learned potential took the relaxation's first steps, and DFT finished it. No distortion of lower symmetry was looked for, except any that an order of spins or orbitals brings, so the crystal may be unstable against one.", "The hull is built from a list of measured and predicted phases of these elements, in the same method. Most of those were relaxed by a learned potential and then loosely by DFT, which in a few left the potential's cell as it was.", "The energies of the metals with a U, and of O₂, F₂ and Cl₂, each have a shift that is fitted to measured formation enthalpies.", "The formation energy is relative to bcc Ba, Mn's fitted energy, O₂'s fitted energy and solid Br₂.", "Our list of phases has no other structure of this formula, so none was compared.", "In our tests on oxides, the gap in r²SCAN with a U missed measured ones by 0.5 eV on average, and was about as often too wide as too narrow.", "r²SCAN+U can choose the wrong magnetic order, or give one to a crystal that really has none."], "caution": "Some of these results are doubtful; see the notes after them.", "structure": {"cell": {"a": 6.019, "b": 13.29, "c": 5.529}, "sites": [["Ba", "4c", 0, 0.1175, 0.25], ["Mn", "4c", 0, 0.4948, 0.25], ["O", "8e", 0.286, 0, 0], ["Br", "4c", 0, 0.7359, 0.25]], "relaxed_in": "r²SCAN+U (U = 1.7 eV on Mn)", "before_relaxation": {"source": "a calculated one from the Alexandria database", "space_group": "Cmcm", "cell": {"a": 6.07, "b": 13.562, "c": 5.623}, "sites": [["Ba", "4c", 0, 0.118, 0.25], ["Mn", "4c", 0, 0.4943, 0.25], ["O", "8e", 0.2844, 0, 0], ["Br", "4c", 0, 0.7364, 0.25]]}}, "values": {"formation_energy_eV_per_atom": -2.463, "energy_above_hull_meV_per_atom": 0, "band_gap_eV": 3.37, "gap_is_direct": true, "least_direct_gap_eV": 3.37, "density_g_per_cm3": 4.57, "volume_Å3_per_atom": 22.11, "magnetic_order": "antiferromagnetic", "kind_of_order_is_decided_in_this_method": true, "net_moment_μB_per_formula_unit": 0.0, "dimensions_of_bonding": 3, "is_polar": false, "nearest_neighbours_Å": {"Mn–O": 1.89, "Ba–O": 2.7, "Mn–Br": 3.2}, "neighbours": {"Ba": "4 O at 2.70 Å and 4 Br (2 at 3.38 and 2 at 3.40 Å) [BaO₄Br₄ square antiprism]", "Mn": "4 O at 1.89 Å, 2 Mn at 2.77 Å and 1 Br at 3.20 Å [MnO₄ square, angles 86 to 94°]", "O": "2 Mn at 1.89 Å (94° apart) and 2 Ba at 2.70 Å", "Br": "1 Mn at 3.20 Å and 4 Ba (2 at 3.38 and 2 at 3.40 Å)"}, "shortest_distances_of_other_pairs_Å": {"Ba–Mn": 3.42}, "lowest_mixture_of_other_formulas": [{"formula": "Ba4OBr6", "space_group": "P6_3mc", "share_of_atoms": 0.367, "formation_energy_eV_per_atom": -2.68, "structure_is_from": "the Materials Project"}, {"formula": "Mn3O4", "space_group": "I4_1/amd", "share_of_atoms": 0.311, "formation_energy_eV_per_atom": -2.061}, {"formula": "Ba8Mn8O23", "space_group": "Amm2", "share_of_atoms": 0.271, "formation_energy_eV_per_atom": -2.551, "structure_is_from": "the Materials Project"}, {"formula": "Ba8Mn8O21", "space_group": "Pm", "share_of_atoms": 0.051, "formation_energy_eV_per_atom": -2.557, "structure_is_from": "the Materials Project"}], "energy_above_that_mixture_meV_per_atom": -17}, "notes_on_the_results": {"notes": ["Through its 4 O and 4 Br, Ba shares faces with 2 Mn, edges with 6 Ba, and corners with 4 Ba and 6 Mn. Through its 4 O and 1 Br, Mn shares faces with 2 Ba, edges with 2 Mn, and corners with 6 Ba.", "The relaxed crystal is itself among the listed phases, one from Alexandria.", "Occupations of the d shells' natural orbitals, out of 1 for each spin, with U = 1.7 eV on Mn: Mn, majority 1.00, 0.99 × 2, 0.96, 0.48 and minority 0.29, 0.11, 0.10 × 2, 0.08.", "The electrons with a U may settle in several states, and this is the lowest that a search found in this cell.", "The band gap is direct, at a point near k = (0.42, 0, 0.5). Here k is in the reciprocal axes of the conventional cell."]}, "run_times": {"relaxation_and_ground_state": ["The learned potential PET-OMat, first guess at the structure, which DFT may not use (10 atoms): 9 s on 4 vCPUs (Intel Xeon).", "r²SCAN+U single point, 17 runs (spin-polarised): from 16 s (10 atoms, 48 k-points, light settings) to 66 s (10 atoms, 200 k-points) on 4 vCPUs (Intel Xeon), summing to 6.9 min.", "r²SCAN+U single point (20 atoms, 18 k-points, spin-polarised, light settings): 4 s on 16 vCPUs (AMD EPYC).", "r²SCAN+U search for the lowest filling of the orbitals, 2 runs (10 atoms, 3×3×3 k-mesh, spin-polarised, light settings): 19 to 33 s each on 4 vCPUs (Intel Xeon).", "r²SCAN+U relaxation (10 atoms, 48 k-points, spin-polarised, 5 steps): 14 s on 16 vCPUs (AMD EPYC).", "r²SCAN+U relaxation (10 atoms, 48 k-points, spin-polarised, 4 steps): 42 s on 4 vCPUs (Intel Xeon).", "r²SCAN+U single point with band energies, 2 runs (10 atoms, 200 k-points, spin-polarised): 16 s (bands at 9 k-points) and 32 s (bands at 64 k-points) on 16 vCPUs (Intel Xeon).", "Together these used 52 vCPU-minutes."]}}